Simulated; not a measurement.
{"formula": "Li2CaGeO4", "space_group": "I-42m", "property": "Bader charges", "method": {"name": "r²SCAN, with Bader's analysis of the density", "program": "our DFT code", "known_error": "In our tests on over 100 crystals, our DFT code's and VASP's mean charges of an element differed by 0.01 e in the median, and by about 0.3 e at most, in perchlorates, where our DFT code's match a calculation with all the electrons."}, "notes": ["A Bader charge is not an oxidation state: in a salt it's usually smaller, and in an alloy it also counts how the atoms share the space.", "Our own script averages the atoms' charges, and gives any maximum of the density on a bond between two like atoms of a non-metal or metalloid to those atoms.", "The remaining notes are on the crystal's structure and ground state.", "The gap in r²SCAN is typically 20 to 30% too narrow, by our tests."], "values": {"mean_charges_e": {"Li": 0.89, "Ca": 1.6, "Ge": 2.4, "O": -1.45}, "mean_basin_volumes_Å3": {"Li": 3.0, "Ca": 11.9, "Ge": 7.5, "O": 15.3}}, "structure": {"cell": {"a": 5.124, "c": 6.583}, "sites": [["Li", "4d", 0, 0.5, 0.25], ["Ca", "2a", 0, 0, 0], ["Ge", "2b", 0, 0, 0.5], ["O", "8i", 0.2019, 0.2019, 0.3508]], "relaxed_in": "r²SCAN", "starting_structure": "a measured one from the Crystallography Open Database"}, "ground_state": {"method": "r²SCAN", "program": "our DFT code", "energy_above_hull_meV_per_atom": 0, "magnetic_order": "none"}, "run_times": {"this_property": ["Our DFT code, r²SCAN single point with Bader charges (8 atoms, 432 k-points): 10 s on 4 vCPUs (AMD EPYC)."]}}